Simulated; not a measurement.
{"formula": "Ba3MnNb2O9", "space_group": "P-3m1", "property": "altermagnetism and spin splitting", "method": {"name": "r²SCAN+U (U = 1.7 eV on Mn)", "program": "dft", "known_error": "Its classing of a given order agreed with a second analysis for all 137 antiferromagnets in our tests, so it is as sure as the calculated order and structure."}, "notes": ["These values belong to the calculated collinear order, which may well not be the real one, and another order would have others.", "The remaining notes are on the crystal's structure and ground state.", "In our tests on oxides of divalent Mn or Ni, the gap in r²SCAN with a U was mostly too narrow, by up to 1.8 eV.", "r²SCAN+U can choose the wrong magnetic order, or give one to a crystal that really has none."], "values": {"is_altermagnet": false, "largest_spin_moment_within_a_sphere_μB": 4.23}, "measured": ["Measured: ordered moment 4.91 μB (for Mn, 1.5 K, neutron powder diffraction)."], "structure": {"cell": {"a": 5.831, "c": 7.169}, "sites": [["Ba", "1a", 0, 0, 0], ["Ba", "2d", "1/3", "2/3", 0.3338], ["Mn", "1b", 0, 0, 0.5], ["Nb", "2d", "1/3", "2/3", 0.8252], ["O", "3e", 0.5, 0, 0], ["O", "6i", 0.1739, 0.8261, 0.6791]], "relaxed_in": "r²SCAN+U (U = 1.7 eV on Mn)", "starting_structure": "a measured one from the Crystallography Open Database"}, "ground_state": {"method": "r²SCAN+U", "program": "dft", "energy_above_hull_meV_per_atom": 0, "magnetic_order": "antiferromagnetic"}, "notes_on_the_results": {"notes": ["In the calculated order, spins are opposed in 2/3 of the Mn–Mn pairs at 5.83 Å and in all at 7.17 Å. The real crystal's pattern can be another.", "It isn't an altermagnet, since a translation takes one spin's atoms to the other's, which makes the two spins' bands the same at every k-point. None of the orders that were searched is one."]}}